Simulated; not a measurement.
{"formula": "CuGeON", "space_group": "Pmc2_1", "property": "Seebeck coefficient against doping and temperature", "of": {"carriers": "electrons"}, "method": {"name": "Boltzmann equation at a constant relaxation time, on r²SCAN's bands with spin–orbit coupling", "program": "The DFT code and BoltzTraP2 26.3.1", "known_error": "In our only tests with gaps over 1 eV in r²SCAN, on three oxides and TiCoSb, whose gaps reach 2.2 eV, it fell short of all 14 measured coefficients, typically by a third."}, "notes": ["Each mass is that of one parabolic band with as many electrons and the same conductivity or Seebeck coefficient.", "The values without an axis are for grains of all orientations side by side.", "While one sign of carrier conducts, the coefficient depends on how the relaxation time changes with energy, and not on its length. The second set of values has scattering in proportion to the density of states, which in doped crystals missed measurements by more, nearly always falling short, and sometimes had the wrong sign.", "Doping only moves the Fermi level in the static crystal's bands, which is crude at 10²¹ per cm³. Phonon drag and polarons are left out, and whether the crystal can be so doped or so heated isn't calculated.", "The remaining notes are on the crystal's structure and ground state.", "r²SCAN puts Cu's and Ag's filled d levels too high, so such a compound's gap is typically 0.6 to 1.1 eV too narrow, and can close."], "caution": "Some of these results are doubtful; see the notes after them.", "values": {"net_doping_per_cm3": [1e+18, 1e+19, 1e+20, 1e+21], "seebeck_coefficient_microvolt_per_K": {"300 K": [-412, -220, -72, null], "600 K": [-502, -306, -131, null], "900 K": [-554, -362, -178, null]}, "seebeck_coefficient_with_scattering_by_density_of_states_microvolt_per_K": {"300 K": [-367, -179, -47, null], "600 K": [-454, -260, -91, null], "900 K": [-503, -308, -126, null]}, "seebeck_coefficient_by_axis_microvolt_per_K": {"a": {"300 K": [-412, -220, -73, null], "600 K": [-503, -307, -132, null], "900 K": [-559, -366, -185, null]}, "b": {"300 K": [-412, -221, -73, null], "600 K": [-503, -307, -131, null], "900 K": [-557, -361, -176, null]}, "c": {"300 K": [-411, -220, -72, null], "600 K": [-501, -305, -129, null], "900 K": [-547, -358, -174, null]}}, "conductivity_over_relaxation_time_1e18_per_ohm_m_s": {"300 K": [0.053, 0.52, 5.0, null], "600 K": [0.051, 0.51, 4.9, null], "900 K": [0.05, 0.49, 4.8, null]}, "conductivity_over_relaxation_time_by_axis_1e18_per_ohm_m_s": {"a": {"300 K": [0.055, 0.55, 5.3, null], "600 K": [0.053, 0.53, 5.2, null], "900 K": [0.052, 0.52, 5.1, null]}, "b": {"300 K": [0.044, 0.44, 4.3, null], "600 K": [0.043, 0.43, 4.2, null], "900 K": [0.042, 0.42, 4.1, null]}, "c": {"300 K": [0.058, 0.58, 5.5, null], "600 K": [0.056, 0.56, 5.4, null], "900 K": [0.054, 0.54, 5.2, null]}}, "undoped_seebeck_coefficient_microvolt_per_K": {"600 K": -397, "900 K": -281}, "undoped_seebeck_coefficient_with_scattering_by_density_of_states_microvolt_per_K": {"600 K": -915, "900 K": -621}, "undoped_seebeck_coefficient_by_axis_microvolt_per_K": {"a": {"600 K": -444, "900 K": -353}, "b": {"600 K": -1080, "900 K": -770}, "c": {"600 K": -64, "900 K": -17}}, "undoped_conductivity_over_relaxation_time_1e18_per_ohm_m_s": {"600 K": 6.9e-05, "900 K": 0.0052}, "undoped_conductivity_over_relaxation_time_by_axis_1e18_per_ohm_m_s": {"a": {"600 K": 7e-05, "900 K": 0.0052}, "b": {"600 K": 4.1e-05, "900 K": 0.0031}, "c": {"600 K": 9.5e-05, "900 K": 0.0072}}, "undoped_carriers_of_each_sign_per_cm3": {"600 K": 950000000000000.0, "900 K": 7.4e+16}, "fermi_level_above_the_conduction_band_bottom_eV": {"300 K": [-0.06, 0.01, 0.14, null], "600 K": [-0.17, -0.05, 0.12, null], "900 K": [-0.31, -0.12, 0.09, null]}, "conductivity_mass_in_electron_masses": {"300 K": [0.54, 0.54, 0.56, null], "600 K": [0.55, 0.55, 0.57, null], "900 K": [0.57, 0.57, 0.59, null]}, "seebeck_mass_in_electron_masses": {"300 K": [0.53, 0.53, 0.54, null], "600 K": [0.53, 0.54, 0.54, null], "900 K": [0.55, 0.55, 0.57, null]}, "highest_power_factor_over_relaxation_time_1e10_W_per_m_K2_s": {"300 K": 3.0, "600 K": 12, "900 K": 26}, "doping_at_that_power_factor_per_cm3": {"300 K": 3e+19, "600 K": 9e+20, "900 K": 9e+20}, "seebeck_coefficient_at_that_power_factor_microvolt_per_K": {"300 K": -134, "600 K": -59, "900 K": -84}, "with_a_coefficient_of_at_least_100_microvolt_per_K": {"highest_power_factor_over_relaxation_time_1e10_W_per_m_K2_s": {"600 K": 8.4, "900 K": 18}, "doping_at_that_power_factor_per_cm3": {"600 K": 1e+20, "900 K": 4e+20}, "seebeck_coefficient_at_that_power_factor_microvolt_per_K": {"600 K": -133, "900 K": -101}}, "gap_of_these_bands_eV": 1.17}, "structure": {"cell": {"a": 3.066, "b": 6.745, "c": 5.1}, "sites": [["Cu", "2a", 0, 0.0112, 0], ["Ge", "2b", 0.5, 0.3512, 0.3187], ["O", "2b", 0.5, 0.4207, 0.6531], ["N", "2a", 0, 0.2054, 0.2626]], "relaxed_in": "r²SCAN", "starting_structure": "a calculated one from the Open Quantum Materials Database"}, "ground_state": {"method": "r²SCAN", "program": "dft", "energy_above_hull_meV_per_atom": 102, "magnetic_order": "none"}, "notes_on_the_results": {"notes": ["The bands have a gap of 1.17 eV, against a gap of 1.17 eV without spin–orbit coupling.", "Within 0.3 eV of their bottom, the conduction bands have minima at Γ (one valley).", "The sums count the calculated bands' states within 1.2 eV of the band edges, with BoltzTraP2's limit on the Fermi function's argument (fd._FD_XMAX) set to 60. For the second set, our script finds the mean squared velocity at each energy in bins of 0.005 meV, on up to eight randomly shifted k-meshes.", "BoltzTraP2 interpolated the bands from 322 k-points that symmetry leaves distinct, and misses further points near the edges by about 1 meV. As a check, the sums were repeated with those further points in the interpolation, with other random shifts. That changes the given tables of Seebeck coefficients and conductivities by 1% or less, with a coefficient's size taken as at least 86 μV/K and at most 500.", "The undoped values hang on the gap, and the coefficient above all on the assumption that electrons and holes have the same relaxation time. At 600 and 900 K they hold only for a perfect crystal, since a real one's defects can outnumber so few carriers. At 300 K so few carriers cross the gap that they aren't given.", "A null Seebeck coefficient at one doping is where the Fermi level would lie over 0.5 eV beyond the gap, which wasn't calculated.", "The highest power factor is sought among the dopings of 10¹⁷ to 10²¹ per cm³ that give the coefficient the carriers' own sign, and leave the Fermi level within 0.5 eV of the gap. At 600 and 900 K it is still rising at one of those limits. At 600 and 900 K its coefficient is under 100 μV/K in size, so the carriers' own conduction of heat would leave a poor thermoelectric."]}, "run_times": {"this_property": ["r²SCAN+SOC single point with band energies, 3 runs (8 atoms, 96 k-points): from 14 s (bands at 75 k-points) to 18 s (bands at 169 k-points) on 16 vCPUs (AMD EPYC), summing to 49 s.", "BoltzTraP2, band interpolation and Boltzmann transport, 2 runs (8 atoms, 8 bands): 18 s (322 irreducible k-points) and 18 s (362 irreducible k-points) on 4 vCPUs (AMD EPYC).", "BoltzTraP2, band interpolation and search for valleys (8 atoms, 8 bands, 322 irreducible k-points): 4 s on 4 vCPUs (AMD EPYC).", "Together these used 16 vCPU-minutes."]}}